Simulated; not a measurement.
{"film": "amorphous In–Ga–Zn oxide (In:Ga:Zn = 1:1:2)", "defect": "one H in an oxygen vacancy", "series": "Single H atoms in oxygen vacancies in amorphous In–Ga–Zn oxide (In:Ga:Zn = 1:1:2), from site to site", "method": "Plane-wave PAW DFT in our DFT code, at the one k-point (¼, ¼, ¼) and at the film's own fixed lattice. r²SCAN found the structures, with the middle of a smooth cutoff at 330 eV in the searches and then at 540 eV. HSE06, DD-PBE0 and HISS are single points at those structures, at 510 eV. DD-PBE0 has 1/ε∞ = 0.28 of exact exchange, by the film's calculated ε∞, and HISS is a double range-separated hybrid. An even number of electrons was relaxed without spin, and then tested for a lower magnetic state in r²SCAN, but in the hybrids only at saddles with a narrow gap. \"HSE06, relaxed\" is no single point, but has each structure converged again in HSE06. At each charge DFT relaxed starting structures about the site, and for a full shell that stayed there a learned potential proposed more. The lowest form at the site was taken, which needn't be the lowest in the cell. Where hops were searched, it then settled, step by step, into any lower minimum that it reaches with its electrons kept, either over less than 0.2 eV or, if that minimum is no hop away, by a way no higher than its lowest hop. Values are for the settled form unless they say otherwise. Only forms with the H on metal were searched, and a hydroxyl beside trapped electrons may lie lower. Further electrons count as the defect's if a metal within 4.2 Å of the H has a good share of them, so their trap may be a new bond beside it. Some starts at −1 moved metals or an O by 1 to 3 Å to make room for one, and how fast such a form arises is unknown. The learned potential followed up only the first round of those starts, and only where that gave a new or lower form. A formation energy has the Fermi level at the conduction edge, counts O from ½O₂ and H from ½H₂ at rest, and has Kumagai and Oba's correction for a charge's images. A level (q/q′) is the Fermi level at which those charges tie. Levels are counted from the same method's conduction edge in the perfect cell, with its atoms at rest, so a negative one is in the gap and a positive one in the band. That edge is at Γ, from a 2×2×2 mesh. Electrons that spread over more than a quarter of the atoms are the band's, and give no value. Atoms' shares and charges, lengths and harmonic wavenumbers are r²SCAN's. A free energy adds the ideal gas and three modes for each atom that comes or goes, and no other change in the film's vibrations or edges. To see whether the glass itself had relaxed, each full shell's form was undone, with any missing O put back in the best of up to 25 holes. A form one hop away wasn't, and may include such a gain. It's the end of one of the lowest few hops, and others may end lower. In, Ga and Zn count as bonded to O within 2.65, 2.35 and 2.5 Å, and to H within 2.45, 2.2 and 2.25. A bond to O is broken or made if it passes that by 0.15 Å on both sides. Coordinates are in Å from the O, the vacant site, the H or the middle of two H.", "film's_making": "The film is modelled by 8 cubic, periodic and stoichiometric cells of 162 atoms, with no surface and no hydrogen of their own. A learned potential cooled each from a melt, at 30 K/ps from 1,900 to 700 K, at no pressure. Most compositions were cooled more slowly, but those like this one then tend to crystallise. r²SCAN relaxed the cells to zero pressure, though a cube keeps a shear stress of about 1 GPa, and aged them: it put a vacancy (neutral, and +2) or a proton at each O, or a hydride beside each metal atom, relaxed, undid that and relaxed again, and kept any form that was over 0.04 eV lower with no O–O or metal–metal bond. A wider search can still find lower ones. A sputtered or ALD film isn't made so, and its structure may differ.", "known_errors": "At 34 sites r²SCAN's search was repeated with twice the effort and another seed. Of their 60 forms, 49 kept their energy within 0.05 eV. Seven came out lower, by up to 0.4 eV (about 30% of r²SCAN's gap), and four higher, by up to 0.75. Forms in five compositions were relaxed again in cells eight times as large, in r²SCAN at the lower cutoff and with no new search. Some bare vacancies then gave their electrons to the band, and fell by 0.4 to 1.5 eV (30% of r²SCAN's gap or more), so the small cell can hold forms that a film wouldn't. They were all three neutral ones whose filled level lay within 0.3 eV of the conduction edge, three of 13 from there to 0.7, and seven of nine at +1 within 0.6, but none of 13 deeper forms. With electrons kept at the defect, 39 levels moved by 0.05 eV (root mean square; 4% of that gap), and 81 formation energies by 0.06, but 20 others, in which more than five atoms move over 0.5 Å, by 0.18 (15%). At the same structures, 16 r²SCAN levels differed in VASP by 0.04 eV, and 40 formation energies by 0.07 (root mean squares; 3 and 5% of the gap). From each method's conduction edge, 29 levels lay on average 0.57 eV higher in r²SCAN than in the RPA with G₀W₀'s edge, and 0.40 higher in HSE06 (19 and 14% of G₀W₀'s gap). DD-PBE0's and HISS's differed from the RPA's by 2 and 5% of it (root mean squares), though their gaps are 17% wider. Those tests were made before starts that rearrange the film were added at −1. With about twice the starts, that form's energy then stayed within 0.05 eV at 11 of 16 sites, fell at two, by up to 0.7 eV (about half of r²SCAN's gap), and rose at three, by up to 0.5. In cells eight times as large, 20 forms with two electrons trapped beside one H were relaxed again too. Five of the nine whose filled level lay over r²SCAN's conduction edge or within 0.3 eV of it gave them to the band, but none of 11 deeper ones. With their electrons kept, their levels moved by 0.05 eV (root mean square; 3% of r²SCAN's gap). ", "lab_check": "We found no measured thermodynamic level or formation energy of this defect in an amorphous film, so those and their trends with composition are unchecked. In crystalline ZnO, r²SCAN makes H on an O site a shallow donor, as is observed. Five of hydrogen's harmonic wavenumbers in crystalline ZnO and In₂O₃ were 5.3% from measured ones in r²SCAN (root mean square, with the stretches' anharmonicity taken out), which just misses our bar of 5%. This defect's two were 8% low and 5% high. HSE06's gap of amorphous InGaZnO₄ is 21% under measured ones, and DD-PBE0's and HISS's are 8 to 9% over.", "cell": {"atoms": "In18 Ga18 Zn36 O90", "side_Å": 12.61, "film's_density_g/cm³": 5.67}, "site": "cell 3, site 109 (In2Zn2), an O that was chosen at random, apart from its cell's others", "that_O_in_the_perfect_film": {"its_metals_(and_how_many_O_each_has)": "Zn at 1.98 Å (4 O), In at 2.11 Å (5 O), Zn at 2.13 Å (4 O), In at 2.21 Å (6 O)", "Bader_charge_e": -1.29, "electron's_potential_energy_over_the_mean_at_O_eV": -0.21, "atoms_within_3.5_Å_xyz": "O 0.00 0.00 0.00; Zn 1.14 -1.61 0.16; In -0.31 1.07 1.79; Zn 1.78 1.07 -0.48; In -1.65 -0.29 -1.44; O 1.31 2.31 1.04; O -1.62 1.86 -1.55; O 1.88 -1.51 -1.69; O 2.69 -1.17 1.21; O 1.47 1.63 -2.34; O -3.18 -0.29 0.28; O -1.67 -2.42 -1.56; O -1.65 -0.09 2.93; O 0.39 -3.32 0.47; O -1.93 2.49 1.37; Ga -0.06 2.60 -2.28"}, "cell's_gap_eV": {"r²SCAN": 1.29, "HSE06": 2.4, "DD-PBE0": 3.38, "HISS": 3.33, "HSE06, relaxed": 2.46}, "calculated_static_permittivity_in_the_correction": 11.5, "charges": [{"charge": "+1", "starting_structures": "28", "hydrogen_is": "H on metal", "hydrogen": [{"nearest_O_Å": 2.968, "its_metals": "Zn at 1.75 Å (3 O), In at 1.90 Å (4 O)", "Bader_charge_e": -0.46}], "from_the_chosen_site_Å": 0.39, "film's_change": {"furthest_move": "Zn by 0.93 Å", "move_over_0.5_Å": "1 Zn", "bonds_made": "1 Zn–O"}, "atoms_within_3.5_Å_xyz": "H 0.00 0.00 0.00; Zn 1.21 -1.26 -0.15; In -0.18 1.24 1.43; In -1.72 -0.14 -1.98; O 1.39 2.53 0.68; O 1.80 -1.29 -2.00; O -1.56 0.12 2.58; O 0.46 -3.01 0.11; O -3.06 -0.10 -0.11; O -1.49 1.96 -1.83; O 2.75 -1.05 0.93; Zn -2.54 -1.27 1.64; Zn 2.39 2.05 -0.93; O -1.62 -2.24 -1.94; O -1.80 2.68 1.04", "H's_wavenumbers_cm⁻¹": [1358, 826, 600], "formation_energy_eV": {"r²SCAN": 3.36, "HSE06": 3.4, "DD-PBE0": 3.84, "HISS": 4.0, "HSE06, relaxed": 3.44}, "of_which_the_images'_correction_in_r²SCAN_eV": 0.13, "a_lower_form_one_hop_away": {"hop": "from H on metal to a hydroxyl", "barrier_in_r²SCAN_eV": 1.49, "formation_energy_eV": {"r²SCAN": 2.64, "HSE06": 2.64, "DD-PBE0": 3.12, "HISS": 3.46, "HSE06, relaxed": 2.69}}, "to_add_for_a_free_energy_eV": {"for its O, against 0.2 bar of O₂": {"100 °C": -0.38}, "for its H, against 0.05 bar of H₂": {"100 °C": 0.29, "250 °C": 0.41}, "note": "Those two gases can't be in equilibrium together. In H₂, water sets a far lower potential for O, which wasn't calculated."}}, {"charge": "0", "starting_structures": "12, of which 7 gave electrons to the conduction band and 2 trapped their charge elsewhere in the film", "hydrogen_is": "H on metal", "hydrogen": [{"nearest_O_Å": 2.802, "its_metals": "Zn at 1.74 Å (3 O), In at 2.01 Å (5 O), In at 2.42 Å (4 O)", "Bader_charge_e": -0.46}], "trapped_electrons": {"of_the_highest_filled_level": "In with 4 O has 27% (and gains 0.49 e), Zn with 4 O has 8% (and gains 0.10 e)", "closest_of_those_metals": "In–Zn at 3.42 Å, against 3.43 in the perfect film"}, "from_the_chosen_site_Å": 0.42, "film's_change": {"furthest_move": "O by 1.92 Å", "move_over_0.5_Å": "2 O, 2 Zn and 1 In", "bonds_broken": "3 Zn–O", "bonds_made": "2 In–O and 2 Zn–O"}, "trapped_electrons'_Kohn–Sham_level_eV": {"r²SCAN": -0.11, "HSE06": -0.65, "DD-PBE0": -1.51, "HISS": -1.15, "HSE06, relaxed": -0.69}, "formation_energy_eV": {"r²SCAN": 5.52, "HSE06": 5.51, "DD-PBE0": 5.58, "HISS": 5.94, "HSE06, relaxed": 5.52}}, {"charge": "−1", "starting_structures": "116, of which 72 gave electrons to the conduction band, 3 went to another place or bonding and 5 trapped their charge elsewhere in the film", "hydrogen_is": "H on metal", "hydrogen": [{"nearest_O_Å": 2.728, "its_metals": "In at 1.80 Å (5 O)", "Bader_charge_e": -0.42}], "trapped_electrons": {"of_the_highest_filled_level": "In with 4 O has 17% (and gains 0.62 e), Zn with 3 O has 15% (and gains 0.36 e)", "closest_of_those_metals": "In–Zn at 2.81 Å, against 3.41 in the perfect film"}, "from_the_chosen_site_Å": 0.68, "film's_change": {"furthest_move": "O by 1.34 Å", "move_over_0.5_Å": "2 O, 1 Zn and 1 In", "bonds_broken": "2 Zn–O", "bonds_made": "1 Ga–O and 4 Zn–O"}, "atoms_within_3.5_Å_xyz": "H 0.00 0.00 0.00; In -1.43 0.00 -1.09; Zn 2.17 1.09 0.25; Zn 0.95 -1.42 1.89; O -0.59 -0.40 2.63; O 1.60 1.82 -1.56; O -1.50 2.14 -1.24; O -1.39 -2.26 -1.23; O 2.68 -0.84 -1.25; O 0.68 -2.96 0.84; O -0.26 0.15 -3.15; O 2.70 -0.50 1.62; O -3.13 0.08 0.62; Zn 1.79 0.17 -2.66; In -0.31 1.68 2.77; O 1.42 2.50 1.59; Ga 0.15 2.87 -1.68; Zn -2.37 -0.98 2.14; Ga -1.05 -3.25 0.33", "H's_wavenumbers_cm⁻¹": [1456, 623, 590], "trapped_electrons'_Kohn–Sham_level_eV": {"r²SCAN": -0.09, "HSE06": -0.61, "DD-PBE0": -1.45, "HISS": -1.03, "HSE06, relaxed": -0.67}, "formation_energy_eV": {"r²SCAN": 5.34, "HSE06": 4.96, "DD-PBE0": 4.62, "HISS": 5.1, "HSE06, relaxed": 4.93}, "of_which_the_images'_correction_in_r²SCAN_eV": 0.09, "to_add_for_a_free_energy_eV": {"for its O, against 0.2 bar of O₂": {"100 °C": -0.38}, "for its H, against 0.05 bar of H₂": {"100 °C": 0.28}, "note": "Those two gases can't be in equilibrium together. In H₂, water sets a far lower potential for O, which wasn't calculated."}}], "level_(+1/−1)_from_the_conduction_edge_eV": {"r²SCAN": 0.99, "HSE06": 0.78, "DD-PBE0": 0.39, "HISS": 0.55, "HSE06, relaxed": 0.74}, "that_level_with_the_lower_forms_one_hop_away_eV": {"r²SCAN": 1.35, "HSE06": 1.16, "DD-PBE0": 0.75, "HISS": 0.82, "HSE06, relaxed": 1.12}, "stable_charge_at_the_conduction_edge,_before_any_hop": {"r²SCAN": "+1", "HSE06": "+1", "DD-PBE0": "+1", "HISS": "+1", "HSE06, relaxed": "+1"}, "those_methods_agree_on_it": true, "formation_energy_of_this_site's_vacancy_with_no_H,_before_any_settling_elsewhere,_by_charge_eV": {"+2": {"r²SCAN": 3.63, "HSE06": 3.9, "DD-PBE0": 4.78, "HISS": 4.97, "HSE06, relaxed": 4.0}, "0": {"r²SCAN": 3.67, "HSE06": 3.49, "DD-PBE0": 3.58, "HISS": 4.02}}, "energy_of_filling_it_from_H₂,_for_each_H,_with_electrons_at_the_conduction_edge_eV": {"from charge 0 to +1": {"r²SCAN": -0.3, "HSE06": -0.1, "DD-PBE0": 0.26, "HISS": -0.02}, "from charge +2 to +1": {"r²SCAN": -0.26, "HSE06": -0.5, "DD-PBE0": -0.94, "HISS": -0.97, "HSE06, relaxed": -0.55}}, "notes": ["At charge 0, in r²SCAN, the highest filled level lies over the conduction edge or within 0.6 eV of it, so in a larger cell the band may take its electrons.", "At charge −1, in r²SCAN, the highest filled level lies over the conduction edge or within 0.3 eV of it, so in a larger cell the band may take its electrons.", "At charge −1, a start whose charge was trapped further off, and so doesn't count as this defect's, lay 0.3 eV lower in the search."], "note_on_the_runs": "A run of rough relaxations has up to four, with the time of all and the steps of the longest.", "run_times": ["rough r²SCAN relaxations of a search, in our DFT code, 14 runs (162 atoms): 47 to 365 s each on 8 vCPUs (AMD EPYC).", "relaxations with a learned potential, and not DFT, 2 runs (162 atoms): 5 to 7 s each on one shared H100.", "rough r²SCAN relaxations of a search, in our DFT code, 60 runs (162 atoms): 95 to 2,184 s each on 4 vCPUs (AMD EPYC, AMD EPYC 9755, Intel Xeon).", "r²SCAN relaxation and single point, in our DFT code, 5 runs (162 atoms): 162 to 1,078 s each on 8 vCPUs (AMD EPYC, AMD EPYC 9755, Intel Xeon).", "single points in HSE06, DD-PBE0, HISS, with the search for lower states, in our DFT code, 3 runs (162 atoms): 39 to 87 s each on one H100.", "HSE06 relaxation and single point, in our DFT code, 3 runs (162 atoms): 23 to 40 s each on one H100.", "single points in HSE06, DD-PBE0, HISS, with the search for lower states, in our DFT code, 2 runs (162 atoms): 38 to 48 s each on one H200.", "HSE06 relaxation and single point, in our DFT code, 2 runs (162 atoms): 26 to 29 s each on one H200.", "r²SCAN force constants by finite differences, in our DFT code, 3 runs (162 atoms): 199 to 308 s each on 8 vCPUs (AMD EPYC, AMD EPYC 9755).", "the molecule O₂ in each method, in our DFT code (2 atoms): 54 s on one H200.", "the molecule H₂ in each method, in our DFT code (2 atoms): 43 s on one H200.", "single points in r²SCAN, HSE06, DD-PBE0, HISS, with the search for lower states, in our DFT code (162 atoms): 102 s on one H200.", "single points in HSE06, with the search for lower states, in our DFT code (162 atoms): 33 s on one H200."]}